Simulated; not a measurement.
{"formula": "Ce5Sn3", "space_group": "I4/mcm", "property": "electric field gradients and quadrupole couplings", "method": {"name": "r²SCAN", "program": "dft", "known_error": "In our tests on 74 crystals, none a known magnet or with a U, 83 quadrupole couplings lay typically 10% from the measured ones, but small ones can be far off, and in four salts with nearly degenerate d orbitals Fe's Mössbauer splittings were mostly 1.6 to 3 times too large."}, "notes": ["The gradients are for atoms at rest. Vzz is the tensor's principal value of largest size. A site's number counts its element's sites in the structure's order.", "Spin–orbit coupling is left out, which can move the gradients at and beside Ce and Sn. In our tests it moved some heavy elements' by next to nothing, and Bi's in Bi₂Se₃ by over half.", "The gradients are those of the magnetic state, whose order, uneven filling of the orbitals or slight distortion can give a site a gradient or an asymmetry that the structure's symmetry forbids. Where it makes a site's atoms differ, the largest is given.", "The remaining notes are on the crystal's structure and ground state.", "r²SCAN leaves the 4f electron of trivalent Ce at the Fermi level, which can make an insulator a metal. A partly filled 4f shell has several states in r²SCAN, and a calculation can end in one that is up to 0.1 eV per atom above the lowest.", "r²SCAN can give a metal moments that are too large, or that the real one lacks, and can choose the wrong order."], "structure": {"cell": {"a": 12.676, "c": 6.228}, "sites": [["Ce", "4b", 0, 0.5, 0.25], ["Ce", "16k", 0.084, 0.2184, 0], ["Sn", "4a", 0, 0, 0.25], ["Sn", "8h", 0.1596, 0.6596, 0]], "relaxed_in": "r²SCAN", "starting_structure": "a measured one from the Crystallography Open Database"}, "values": {"sites": {"Ce1": {"Vzz_1e21_V_per_m2": null}, "Ce2": {"Vzz_1e21_V_per_m2": null}, "Sn1": {"Vzz_1e21_V_per_m2": 19.8, "asymmetry": 0.0, "Vzz_axis": "along c (towards a neighbouring Sn)"}, "Sn2": {"Vzz_1e21_V_per_m2": -5.98, "asymmetry": 0.7, "Vzz_axis": "at right angles to c"}}}, "ground_state": {"method": "r²SCAN", "program": "dft", "energy_above_hull_meV_per_atom": 0, "magnetic_order": "ferromagnetic"}, "notes_on_the_results": {"notes": ["In 10²¹ V/m², Vzz comes out as +17.5 (asymmetry 0.00) at Ce1 and −4.6 (asymmetry 0.68) at Ce2. That isn't given as a value, since the f shell may be partly filled, and this calculation can't be relied on for which of its orbitals are filled.", "By Löwdin's projections, Sn1's p orbital along the axis of Vzz holds 0.81 electrons, and the two across it 1.09 each on average; Sn2's p orbital along the axis of Vzz holds 1.03 electrons, and the two across it 1.05 each on average. These counts move charge from anions to cations, so they compare only between sites with like neighbours, and to about 0.03 electron. In our tests such counts followed large changes of a gradient, but not always those of about 10%."]}, "run_times": {"this_property": ["r²SCAN single point with electric field gradients, 2 runs (16 atoms, spin-polarised): 3.2 min (180 k-points) and 4.7 min (360 k-points) on 16 vCPUs (AMD EPYC).", "r²SCAN single point (16 atoms, 192 k-points, spin-polarised): 3.5 min on 16 vCPUs (AMD EPYC).", "Together these used 3.0 vCPU-hours."]}}